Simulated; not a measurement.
{"formula": "RuBi4I2", "space_group": "I4/m", "property": "lattice thermal conductivity", "of": {"temperature_K": 600}, "method": {"name": "the phonons' Boltzmann equation with three-phonon, four-phonon and isotope scattering, and wave-like tunnelling between branches, on forces from r²SCAN+rVV10", "program": "The DFT code, phono3py 4.13 and FourPhonon 1.3, with our own scripts for the force constants", "known_error": "In our test of r²SCAN+rVV10 near 300 K on 14 crystals of layers or chains, and none of molecules, it was typically a factor of 1.4 from the measured value, and mostly too high."}, "notes": ["The crystal is taken as perfectly ordered, and any mixing of its elements on one kind of site, as in a solid solution, would usually lower the conductivity, and greatly if their masses differ widely.", "The conductivity is a mean over directions, for the perfect lattice as it is at 0 K, whether or not that survives to this temperature.", "The force constants were fitted to the forces in 100 randomly displaced supercells, with Born charges found by perturbation theory with r²SCAN.", "The strongest bonds set the cubic forces' share, which says little of a loosely held atom.", "The carriers' medians are weighted by the heat that each mode carries, and that of the free path needn't be the product of the other two. These medians follow whichever modes still carry the heat, so more scattering can raise them.", "Branches are counted from the lowest at each wavevector.", "The phonons' mesh has 550 wavevectors, and a listed mode's share of the heat is that of all its equivalent wavevectors together. The modes nearest Γ also stand for the longer waves that the mesh misses, so their shares, and those of the lowest frequencies, depend on the mesh. The four-phonon rates are sampled at random, so the lifetime and share of a mode that is scattered mostly that way can be far off.", "Tunnelling between branches is in the conductivity, and is left out of the shares of the heat and of the medians.", "An element's sites are numbered in the order in which the structure lists them.", "Wavevectors q are in the reciprocal axes of the conventional cell.", "The vibrations are calculated without spin–orbit coupling, which can shift them with such heavy atoms."], "caution": "Some of these results are doubtful; see the notes after them.", "structure": {"cell": {"a": 11.89, "c": 6.785}, "sites": [["Ru", "4e", 0, 0, 0.2098], ["Bi", "8h", 0.0923, 0.177, 0], ["Bi", "8h", 0.3334, 0.4349, 0], ["I", "8h", 0.1066, 0.6446, 0]], "relaxed_in": "r²SCAN+rVV10", "starting_structure": "a calculated one from the Materials Project"}, "values": {"conductivity_W_per_m_K": 0.47, "conductivity_by_axis_W_per_m_K": {"a": null, "b": null, "c": 0.84}, "isotopically_pure_conductivity_W_per_m_K": 0.48, "conductivity_in_100_nm_grains_W_per_m_K": 0.42, "frequency_below_which_heat_is_carried_in_100_nm_grains_cm-1": {"50%": 22, "90%": 189}, "percent_of_heat_by_the_lowest_three_branches_in_100_nm_grains": 56, "lattice_thermal_diffusivity_mm2_per_s": 0.4, "isochoric_heat_capacity_MJ_per_m3_K": 1.2, "heat_carriers": {"median_free_path_nm": 7.6, "median_speed_km_per_s": 1.6, "median_lifetime_ps": 6.0, "percent_of_heat_capacity_that_carries_half_the_heat": 1.2}, "frequency_below_which_heat_is_carried_cm-1": {"50%": 18, "90%": 118}, "percent_of_heat_by_frequency_cm-1": {"0 to 25": 61, "25 to 50": 15, "50 to 75": 10, "75 to 100": 3, "100 to 125": 2, "125 to 150": 0, "150 to 175": 0, "175 to 200": 3, "200 to 225": 6}, "percent_of_heat_by_branch": {"1": 18, "2": 25, "3": 19, "4": 4, "5": 1, "6": 1, "7 to 42": 33}, "modes_that_carry_the_most_heat": [{"branch": 3, "at": "q = (1/5, 0, 1/11)", "equivalent_wavevectors": 8, "frequency_cm-1": 14, "speed_km_per_s": 2.5, "lifetime_ps": 17, "percent_of_heat": 5.7}, {"branch": 3, "at": "q = (0, 0, 1/11)", "equivalent_wavevectors": 2, "frequency_cm-1": 13, "speed_km_per_s": 2.8, "lifetime_ps": 39, "percent_of_heat": 3.7}, {"branch": 2, "at": "q = (1/5, 0, 0)", "equivalent_wavevectors": 4, "frequency_cm-1": 7, "speed_km_per_s": 1.9, "lifetime_ps": 28, "percent_of_heat": 3.2}, {"branch": 3, "at": "q = (1/5, 0, 0)", "equivalent_wavevectors": 4, "frequency_cm-1": 10, "speed_km_per_s": 1.9, "lifetime_ps": 26, "percent_of_heat": 3.1}, {"branch": 2, "at": "q = (1/5, 0, 1/11)", "equivalent_wavevectors": 8, "frequency_cm-1": 10, "speed_km_per_s": 1.6, "lifetime_ps": 23, "percent_of_heat": 3.0}, {"branch": 1, "at": "q = (1/5, 0, 1/11)", "equivalent_wavevectors": 8, "frequency_cm-1": 8, "speed_km_per_s": 1.6, "lifetime_ps": 18, "percent_of_heat": 2.5}, {"branch": 2, "at": "q = (1/5, 1/5, 1/11)", "equivalent_wavevectors": 8, "frequency_cm-1": 13, "speed_km_per_s": 1.9, "lifetime_ps": 15, "percent_of_heat": 2.4}, {"branch": 2, "at": "q = (1/5, 2/5, 1/11)", "equivalent_wavevectors": 8, "frequency_cm-1": 15, "speed_km_per_s": 2.2, "lifetime_ps": 7.9, "percent_of_heat": 1.5}], "heat_capacity_weighted_anharmonic_linewidth_percent_of_frequency": 6.7, "that_linewidth_without_four_phonon_scattering_percent": 3.8, "cubic_forces_at_classical_thermal_displacements_percent_of_harmonic": 26, "four_phonon_percent_of_heat_carrying_phonons_scattering": 24, "tunnelling_percent_of_conductivity": 19}, "ground_state": {"method": "r²SCAN+rVV10", "program": "dft", "energy_above_hull_meV_per_atom": 0, "magnetic_order": "none"}, "notes_on_the_results": {"notes": ["The lowest value by direction isn't settled, since much of it is tunnelling between modes, which this method overestimates across weakly bound layers or chains. So only the highest counts as a value.", "The conductivity would be 31% higher without four-phonon scattering, and 1% lower in the relaxation-time approximation.", "Our own correction for the longest sound waves, which phono3py's mesh samples poorly, gives 9% of the conductivity.", "The grains' walls are taken to scatter every phonon. The conductivity in grains includes 0.09 W/(m K) of tunnelling, which was calculated again with the walls' scattering added to the modes' widths.", "Tunnelling isn't calculated again for the mean values without four-phonon scattering and with one isotope of each element, but is held at 0.09 W/(m K).", "By the fitted force constants, the lowest optical mode at Γ is 25 cm⁻¹, moving the atoms mostly perpendicular to c, with 86% of its kinetic energy on Bi (68% on Bi2 and 19% on Bi1) and 14% on I; and the lowest mode of the waves that double the cell, at q = (1/2, 1/2, 0), is 10 cm⁻¹, moving the atoms mostly along c, with 79% of its kinetic energy on Bi (40% on Bi2 and 39% on Bi1) and 12% on I. Under 40 cm⁻¹ the fit can be off by tens of cm⁻¹, and can hide a weak instability. A mode can be low because its atoms are heavy, so these shares needn't show which atom is held most loosely.", "At 600 K its phonons are strongly damped. Heat then also shifts their frequencies, which is left out, and can change the value by a third or more.", "A separate calculation of its harmonic spectrum, by frozen waves, found no imaginary mode at its own wavevectors.", "The remaining notes are on the crystal's structure and ground state.", "Spin–orbit coupling narrows the gap in r²SCAN+rVV10 little, if at all. In our tests on such compounds of Pb, Bi or Po, that gap was typically 20 to 30% narrower than HSE06's, which may itself be too wide."]}, "run_times": {"this_property": ["Drawing of randomly displaced supercells: 1 s on 4 vCPUs (AMD EPYC).", "r²SCAN+rVV10 single point, 104 runs: from 9 s (42 atoms, 4 k-points) to 92 s (70 atoms, 9 k-points) on 16 vCPUs (Intel Xeon), summing to 50 min.", "r²SCAN DFPT permittivity and Born charges with their ground state (14 atoms, 96 k-points, further k-points of its own for the field's response): 69 s on 16 vCPUs (AMD EPYC).", "phono3py and FourPhonon, phonon Boltzmann transport with three-phonon scattering and randomly sampled four-phonon processes, after a fit of force constants to given forces (14 atoms, 550 three-phonon q-points): 6.5 min on 16 vCPUs (Intel Xeon).", "Together these used 15 vCPU-hours."]}}